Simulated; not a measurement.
{"formula": "Mn5GeB2", "space_group": "I4/mcm", "property": "surface energy and work function", "of": {"face": "(1 0 1)", "termination": "half a plane of Mn, with Mn at 0.20 Å and B at 0.59 Å beneath it as cut"}, "method": {"name": "r²SCAN on a slab", "program": "dft", "known_error": "In our r²SCAN tests on four faces of Fe and Ni, work functions were 0.25 to 1.0 eV too low, and Fe's mean surface energy matched measurement; other magnets' are untested."}, "notes": ["The slab was started in the crystal's magnetic order, and no other was tried at the face.", "The surface stress is rough: in our test on one face of a metal, it went from 0.8 to 1.9 N/m with the mesh and the thickness.", "The moments are sizes, for each element's outermost atoms, however deep those lie. Each is within a sphere whose radius is about 0.4 of its atom's shortest bond, so a change in that bond at the face changes the value by that alone.", "The cut leaves half of one plane on each side, and a face that ends in a whole plane can have very different values.", "The cut breaks 35.0 Mn–Mn (2.53 to 2.96 Å), 17.5 Mn–B (2.18 to 2.26 Å), 14.6 Mn–Ge (2.45 to 2.69 Å) and 2.9 B–B (1.89 Å) bonds per nm², for the two new faces together.", "The slab is bare and stoichiometric. A learned potential (PET-OMat) chose its cut and starting positions, from which r²SCAN relaxed it. A reconstruction may have been missed, and no other thickness was tried.", "The remaining notes are on the crystal's structure and ground state.", "r²SCAN can give a metal moments that are too large, or that the real one lacks, and can choose the wrong order."], "values": {"surface_energy_J_per_m2": 2.1, "work_function_eV": 4.03, "tensile_surface_stress_averaged_over_directions_N_per_m": 1.0, "outer_atoms_move_out_from_slab_middle_A": {"Mn": 0.26}, "moment_within_spheres_of_topmost_atoms_μB": {"Mn": 3.96}, "their_moment_within_spheres_in_the_crystal_μB": {"Mn": 0.27}}, "structure": {"cell": {"a": 5.645, "c": 10.761}, "sites": [["Mn", "4c", 0, 0, 0], ["Mn", "16l", 0.1706, 0.6706, 0.1314], ["Ge", "4a", 0, 0, 0.25], ["B", "8h", 0.3818, 0.8818, 0]], "relaxed_in": "r²SCAN", "starting_structure": "a calculated one from the Alexandria database", "slab": {"atoms": 96, "thickness_A": 15.0, "surface_cell": {"a": 5.64, "b": 12.15, "gamma": 90.0}}}, "ground_state": {"method": "r²SCAN", "program": "dft", "energy_above_hull_meV_per_atom": 53, "magnetic_order": "ferromagnetic"}, "notes_on_the_results": {"notes": ["Another cut of this face gives 2.11 J/m², as the mean of its two sides.", "Another cut of this face gives 2.1 J/m², as the mean of its two sides."]}, "run_times": {"this_property": ["The learned potential PET-OMat, first guess at the structure, which DFT may not use (16 atoms): 9 s on 4 vCPUs (AMD EPYC).", "The learned potential PET-OMat, screening and relaxations of candidate slabs, 3 runs (at most 96 atoms): from 56 s (1 face) to 2.1 min (13 faces) on 16 vCPUs (Intel Xeon), summing to 4.1 min.", "r²SCAN relaxation in a fixed cell, 7 runs (spin-polarised, cell with vacuum): from 47 s (32 atoms, 49 k-points, 5 steps) to 20 min (96 atoms, 21 k-points, 7 steps) on 16 vCPUs, summing to 50 min.", "r²SCAN single point, 9 runs (spin-polarised): from 48 s (32 atoms, 100 k-points, cell with vacuum) to 8.1 min (96 atoms, 45 k-points, cell with vacuum) on 16 vCPUs, summing to 35 min.", "r²SCAN single point (16 atoms, 1,300 k-points, spin-polarised): 6 s on one H100 GPU.", "r²SCAN single point, 2 runs (16 atoms, spin-polarised): 87 s (1,377 k-points) and 2.4 min (1,170 k-points) on 16 vCPUs.", "Together these used 25 vCPU-hours and 6 s of an H100.", "These runs were for 7 cuts of its faces together."]}}